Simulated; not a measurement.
{"material": "amorphous Al₀.₆Si₀.₄O₁.₇ on InAlAs₂", "family": "amorphous insulators on silicon, germanium and other cubic channels", "design": {"channel": "InAlAs2", "host": "Al", "guest": "Si", "share": 0.4, "nitrogen": 0}, "what": "one periodic stack of amorphous Al₀.₆Si₀.₄O₁.₇ and InAlAs₂(001), with two interfaces", "formula": "Al60In24As40O114Si24", "method": "A stack is periodic, with two abrupt interfaces on InAlAs₂(001), and has no native oxide, interlayer, hydrogen or fixed charge. Both of the channel's faces end in Al and In. The insulator has just enough extra anions to take the electrons of the faces' cut bonds. The channel is an unstrained, ordered cell of eight atoms, and not a random alloy. The insulator was melted and quenched between the faces by the learned potential PET-MAD, with every mass set to 25 u, under restraints that keep the channel whole, its back bonds free of anions, the anions apart and the film unpolarised. Then r²SCAN relaxed it for up to about eight steps at one k-point, with the channel's inner planes held, and lined up the two sides by the potentials at their atoms. The insulator's edges are medians over 6 cells of the glass alone, which PET-MAD quenched and r²SCAN relaxed. They are from PBE0 with 1/ε∞ of exact exchange, in one snapshot of PET-MAD's zero-point and 300 K vibrations. The channel's edges are HSE06's at r²SCAN's lattice, with the valence edge raised as spin–orbit coupling raises r²SCAN's. The code is our DFT code, but for the channel's lattice and spin–orbit shift and the glass's ε∞, which are VASP's.", "check_against_measurements": {"summary": "This method failed its check, against internal photoemission from one group on 12 channels and photoemission from seven groups on silicon. Between channels, a change in the insulator's conduction edge over the channel's valence edge was 0.68 eV off (root mean square), where 0.5 was allowed and predicting no change gives 0.70. A change of insulator was 0.69 eV off for electrons, against 0.64, and 0.87 for holes, against 0.92. Without silica, both were about twice as far off as predicting no change. Against internal photoemission, the conduction edges of insulators other than silica lay 0.5 eV too low on silicon, on average, and 0.5 eV too high on germanium. Barriers for holes were 0.7 eV too high on average, and Al₂O₃'s and HfO₂'s on silicon 0.9 to 2.3 eV too high. Nine of the alloy channels weren't compared, SiGe among them. The channel's gap, which the barrier for electrons subtracts, is unchecked, as are the density, the permittivity and the bonds.", "properties": {}}, "caveats": ["The potential feels no long-range field, and it sets where the ions near the interface end up, and so the interface's dipole. Melting eight pairs again in r²SCAN moved their mean barriers by up to 0.7 eV, and the standard errors leave that out.", "A stack has a gap if r²SCAN gives it over 0.3 eV at its one k-point. The others are averaged in, and the mean is unsound if they are the majority.", "By our own rule, a cell is partly crystallised if its cations' strongest Bragg peak is over half a perfect crystal's. Glassy ones have 0.15 to 0.4 of it, and some lie between.", "The hybrid's gaps of these glasses can miss those of real films by about 2 eV either way. Silica's is 9.9 eV against a measured 8.9 (Afanas'ev and Stesmans, 2000)."], "against_photoemission": "This very pair wasn't compared. In the check's Al₂O₃ on InAlAs₂, the insulator's conduction edge over the channel's valence edge is 0.50 eV below one group's measured value, and the barrier for holes is 1.56 eV above what follows from that group's gap of the insulator. This design may miss by another amount.", "this_stack": {"electron_barrier_ev": 1.914, "hole_barrier_ev": 4.866, "r2scan_gap_at_one_k_point_ev": 1.746}, "mean_of_all_stacks": {"electron_barrier_ev": 2.585, "hole_barrier_ev": 4.193, "percent_with_a_gap": 100.0}, "partly_crystallised": false, "strongest_bragg_peak_of_the_cations": 0.179, "mean_atom_of_the_channel_faces": {"bonds_to_insulator_anions": 2.25, "bonds_to_insulator_cations": 0.25, "bonds_along_the_face": 0.0, "share_with_under_four_bonds": 0.0}, "largest_force_left_ev_angstrom": 0.1, "quench_ps": 13.8, "structure_from_learned_potential": {"lattice_angstrom": [[11.771, 0.0, 0.0], [0.0, 11.771, 0.0], [0.0, 0.0, 32.854]], "sites_fractional": [["Al", 0.0199, 0.0504, 0.4747], ["In", 0.3035, 0.2868, 0.4463], ["Al", 0.018, 0.5094, 0.4523], ["In", 0.2333, 0.7423, 0.4335], ["Al", 0.4852, 0.9773, 0.4526], ["In", 0.719, 0.2049, 0.4423], ["Al", 0.5148, 0.4915, 0.4457], ["In", 0.7324, 0.714, 0.4429], ["As", 0.1251, 0.3782, 0.4045], ["As", 0.381, 0.1164, 0.4022], ["As", 0.0909, 0.8813, 0.4041], ["As", 0.3894, 0.6153, 0.403], ["As", 0.612, 0.3613, 0.3994], ["As", 0.8928, 0.1107, 0.4074], ["As", 0.6075, 0.8642, 0.405], ["As", 0.8914, 0.6136, 0.4007], ["Al", 0.9994, 0.2483, 0.3614], ["In", 0.2381, 0.9946, 0.3595], ["Al", 0.998, 0.7483, 0.3578], ["In", 0.2482, 0.4973, 0.3564], ["Al", 0.4919, 0.2402, 0.3571], ["In", 0.7495, 0.996, 0.3607], ["Al", 0.4979, 0.7473, 0.3578], ["In", 0.7484, 0.4938, 0.3579], ["As", 0.1142, 0.125, 0.3135], ["As", 0.3858, 0.375, 0.3135], ["As", 0.1142, 0.625, 0.3135], ["As", 0.3858, 0.875, 0.3135], ["As", 0.6142, 0.125, 0.3135], ["As", 0.8858, 0.375, 0.3135], ["As", 0.6142, 0.625, 0.3135], ["As", 0.8858, 0.875, 0.3135], ["Al", 0.0, 0.0, 0.2687], ["In", 0.25, 0.25, 0.2687], ["Al", 0.0, 0.5, 0.2687], ["In", 0.25, 0.75, 0.2687], ["Al", 0.5, 0.0, 0.2687], ["In", 0.75, 0.25, 0.2687], ["Al", 0.5, 0.5, 0.2687], ["In", 0.75, 0.75, 0.2687], ["As", 0.1142, 0.375, 0.2239], ["As", 0.3858, 0.125, 0.2239], ["As", 0.1142, 0.875, 0.2239], ["As", 0.3858, 0.625, 0.2239], ["As", 0.6142, 0.375, 0.2239], ["As", 0.8858, 0.125, 0.2239], ["As", 0.6142, 0.875, 0.2239], ["As", 0.8858, 0.625, 0.2239], ["Al", 0.0, 0.25, 0.1791], ["In", 0.25, 0.0, 0.1791], ["Al", 0.0, 0.75, 0.1791], ["In", 0.25, 0.5, 0.1791], ["Al", 0.5, 0.25, 0.1791], ["In", 0.75, 0.0, 0.1791], ["Al", 0.5, 0.75, 0.1791], ["In", 0.75, 0.5, 0.1791], ["As", 0.1142, 0.125, 0.1344], ["As", 0.3858, 0.375, 0.1344], ["As", 0.1142, 0.625, 0.1344], ["As", 0.3858, 0.875, 0.1344], ["As", 0.6142, 0.125, 0.1344], ["As", 0.8858, 0.375, 0.1344], ["As", 0.6142, 0.625, 0.1344], ["As", 0.8858, 0.875, 0.1344], ["Al", 0.9986, 0.0055, 0.0889], ["In", 0.2426, 0.2558, 0.0928], ["Al", 0.9991, 0.5003, 0.0905], ["In", 0.2525, 0.7493, 0.0869], ["Al", 0.5054, 0.9927, 0.0912], ["In", 0.7535, 0.2522, 0.0852], ["Al", 0.5038, 0.5057, 0.0878], ["In", 0.7426, 0.7547, 0.09], ["As", 0.1155, 0.3802, 0.0468], ["As", 0.3931, 0.1324, 0.0575], ["As", 0.1241, 0.8905, 0.045], ["As", 0.3909, 0.628, 0.0385], ["As", 0.6315, 0.4006, 0.0423], ["As", 0.8968, 0.1275, 0.0392], ["As", 0.6073, 0.8691, 0.0414], ["As", 0.8869, 0.6335, 0.0486], ["Al", 0.0462, 0.2399, 0.9962], ["In", 0.2625, 0.0311, 0.0061], ["Al", 0.9869, 0.7733, 0.0071], ["In", 0.2783, 0.4687, 0.0019], ["Al", 0.5005, 0.263, 0.013], ["In", 0.7554, 0.9913, 0.9998], ["Al", 0.512, 0.7364, 0.9874], ["In", 0.7578, 0.5452, 0.9928], ["O", 0.886, 0.7691, 0.9024], ["Si", 0.3074, 0.321, 0.6751], ["O", 0.7721, 0.1196, 0.7389], ["O", 0.0835, 0.8661, 0.9261], ["Al", 0.5952, 0.6264, 0.9154], ["O", 0.9621, 0.3238, 0.6303], ["Al", 0.8235, 0.3742, 0.6478], ["O", 0.7304, 0.4475, 0.6181], ["Si", 0.7195, 0.2996, 0.5379], ["O", 0.1985, 0.7664, 0.7331], ["O", 0.377, 0.5975, 0.5814], ["Si", 0.0681, 0.5504, 0.5913], ["O", 0.5841, 0.6225, 0.6081], ["Al", 0.9795, 0.0078, 0.6313], ["O", 0.5806, 0.9604, 0.8719], ["O", 0.9266, 0.0018, 0.5103], ["Al", 0.9599, 0.9205, 0.551], ["Si", 0.04, 0.0067, 0.8068], ["O", 0.4595, 0.7563, 0.8427], ["O", 0.6613, 0.7442, 0.8967], ["O", 0.9364, 0.9494, 0.6806], ["O", 0.2337, 0.7164, 0.8494], ["Si", 0.2433, 0.6376, 0.7379], ["Si", 0.9556, 0.3031, 0.9088], ["Al", 0.0526, 0.2281, 0.7763], ["O", 0.5152, 0.9451, 0.7888], ["Si", 0.6046, 0.8595, 0.5351], ["O", 0.0743, 0.9628, 0.5883], ["Al", 0.8252, 0.4868, 0.7334], ["Al", 0.935, 0.8811, 0.93], ["Al", 0.4938, 0.4842, 0.8665], ["Al", 0.4719, 0.9045, 0.8398], ["O", 0.4409, 0.3988, 0.4788], ["Al", 0.8301, 0.7262, 0.5312], ["Al", 0.2454, 0.9004, 0.7379], ["O", 0.8268, 0.2887, 0.5695], ["O", 0.4498, 0.6003, 0.8979], ["O", 0.172, 0.4706, 0.6012], ["O", 0.7672, 0.346, 0.7436], ["Al", 0.8403, 0.3432, 0.7927], ["O", 0.9819, 0.7826, 0.5205], ["O", 0.1071, 0.6386, 0.5561], ["O", 0.0185, 0.6133, 0.6322], ["Al", 0.406, 0.026, 0.767], ["Si", 0.1897, 0.4051, 0.9069], ["O", 0.188, 0.4656, 0.9505], ["O", 0.9715, 0.0017, 0.7615], ["O", 0.564, 0.1598, 0.9085], ["O", 0.7066, 0.5579, 0.7524], ["Al", 0.604, 0.8655, 0.9152], ["O", 0.8915, 0.8657, 0.982], ["O", 0.3693, 0.4194, 0.6446], ["O", 0.3717, 0.976, 0.7169], ["O", 0.2641, 0.983, 0.6322], ["O", 0.2997, 0.5964, 0.6958], ["O", 0.7473, 0.8722, 0.6461], ["O", 0.1195, 0.1161, 0.8013], ["O", 0.961, 0.4748, 0.5744], ["Al", 0.3083, 0.2298, 0.5445], ["Si", 0.6138, 0.1022, 0.869], ["Al", 0.4858, 0.3835, 0.5318], ["O", 0.7106, 0.8052, 0.5098], ["Al", 0.4167, 0.5143, 0.6881], ["O", 0.9198, 0.0253, 0.8327], ["Al", 0.3029, 0.2228, 0.9527], ["O", 0.1119, 0.3587, 0.7865], ["O", 0.476, 0.7986, 0.938], ["O", 0.0634, 0.6449, 0.8975], ["O", 0.2614, 0.7237, 0.9289], ["O", 0.5438, 0.5787, 0.6973], ["O", 0.8346, 0.348, 0.8942], ["O", 0.1558, 0.0015, 0.4886], ["Al", 0.0227, 0.0485, 0.7109], ["O", 0.1759, 0.1767, 0.9805], ["O", 0.8265, 0.6259, 0.4909], ["Si", 0.7263, 0.2282, 0.7157], ["Al", 0.627, 0.4651, 0.7882], ["Si", 0.908, 0.6224, 0.6608], ["Al", 0.7682, 0.4611, 0.8727], ["O", 0.8627, 0.0144, 0.5985], ["O", 0.0521, 0.1152, 0.6548], ["O", 0.0595, 0.3801, 0.8917], ["O", 0.2054, 0.7821, 0.5017], ["O", 0.5407, 0.3482, 0.7759], ["O", 0.7015, 0.1818, 0.5113], ["Al", 0.4779, 0.2719, 0.7354], ["O", 0.2942, 0.9331, 0.788], ["O", 0.5174, 0.7563, 0.5471], ["O", 0.0303, 0.1965, 0.4754], ["O", 0.7354, 0.4103, 0.8211], ["O", 0.2174, 0.2819, 0.5045], ["O", 0.9077, 0.7147, 0.696], ["Al", 0.4745, 0.2612, 0.8153], ["O", 0.0937, 0.6267, 0.4724], ["O", 0.2324, 0.5014, 0.8733], ["Si", 0.0939, 0.7036, 0.5133], ["O", 0.4355, 0.1877, 0.5216], ["O", 0.6217, 0.5793, 0.4643], ["Si", 0.2163, 0.0083, 0.5875], ["O", 0.0455, 0.2717, 0.5533], ["Al", 0.2359, 0.8639, 0.8342], ["O", 0.5489, 0.529, 0.5365], ["O", 0.6084, 0.6303, 0.9698], ["O", 0.9644, 0.2894, 0.9574], ["O", 0.2633, 0.2902, 0.9085], ["O", 0.7491, 0.122, 0.8617], ["O", 0.0732, 0.6933, 0.9757], ["O", 0.3838, 0.319, 0.9846], ["O", 0.0963, 0.8955, 0.8242], ["O", 0.3401, 0.1882, 0.6756], ["Al", 0.8247, 0.8409, 0.6896], ["Si", 0.8752, 0.0836, 0.8762], ["O", 0.5911, 0.1615, 0.9937], ["O", 0.753, 0.6092, 0.5586], ["O", 0.1312, 0.5549, 0.7456], ["O", 0.5973, 0.3164, 0.5582], ["O", 0.5335, 0.5465, 0.8174], ["O", 0.8647, 0.0008, 0.9141], ["O", 0.6303, 0.9696, 0.952], ["Si", 0.5027, 0.6303, 0.5677], ["O", 0.3841, 0.374, 0.714], ["Si", 0.1285, 0.7383, 0.9341], ["Al", 0.3749, 0.7402, 0.8941], ["Al", 0.0523, 0.2554, 0.6707], ["O", 0.3358, 0.6307, 0.7746], ["O", 0.7427, 0.4, 0.5056], ["Si", 0.2528, 0.9168, 0.5034], ["O", 0.234, 0.1397, 0.5761], ["O", 0.7914, 0.2544, 0.6739], ["Si", 0.0698, 0.4868, 0.7818], ["O", 0.3425, 0.9071, 0.8684], ["O", 0.7037, 0.802, 0.7214], ["O", 0.0759, 0.5673, 0.8213], ["O", 0.9673, 0.1796, 0.8861], ["Al", 0.8329, 0.0568, 0.7824], ["O", 0.5512, 0.1436, 0.8288], ["O", 0.3612, 0.3644, 0.5623], ["O", 0.8761, 0.4925, 0.6827], ["O", 0.5451, 0.964, 0.5102], ["O", 0.409, 0.1769, 0.7702], ["O", 0.6325, 0.4941, 0.8919], ["O", 0.167, 0.0052, 0.7113], ["Si", 0.7134, 0.5776, 0.6052], ["O", 0.8533, 0.823, 0.5741], ["Al", 0.3163, 0.4703, 0.5965], ["O", 0.6534, 0.9241, 0.5756], ["Al", 0.7036, 0.5425, 0.5092], ["Al", 0.4591, 0.6671, 0.8002], ["O", 0.5586, 0.7351, 0.7682], ["O", 0.5922, 0.2265, 0.7079], ["O", 0.0233, 0.4132, 0.4921], ["O", 0.7468, 0.9402, 0.7887], ["O", 0.8612, 0.5719, 0.8618], ["Al", 0.5619, 0.1194, 0.5093], ["O", 0.3571, 0.9109, 0.4713], ["O", 0.7958, 0.6497, 0.6346], ["O", 0.0266, 0.2045, 0.7223], ["Si", 0.9033, 0.6371, 0.9017], ["Si", 0.1537, 0.6065, 0.8589], ["Al", 0.2876, 0.0483, 0.6785], ["O", 0.4444, 0.3544, 0.8529], ["O", 0.9287, 0.4642, 0.7717], ["Si", 0.77, 0.9097, 0.601], ["Al", 0.5335, 0.0894, 0.9532], ["O", 0.9079, 0.2164, 0.7949], ["O", 0.1736, 0.3356, 0.6739], ["O", 0.5707, 0.1044, 0.4558], ["Si", 0.0762, 0.2925, 0.5048], ["O", 0.2779, 0.9341, 0.5517], ["Si", 0.9522, 0.3378, 0.5792], ["Al", 0.6383, 0.8678, 0.7678], ["O", 0.8514, 0.5672, 0.9398], ["O", 0.3793, 0.0906, 0.9567], ["Al", 0.6254, 0.6679, 0.7266]]}, "structure_after_r2scan": {"lattice_angstrom": [[11.771, 0.0, 0.0], [0.0, 11.771, 0.0], [0.0, 0.0, 32.854]], "sites_fractional": [["Al", 0.0175, 0.0533, 0.4739], ["In", 0.2997, 0.2868, 0.4463], ["Al", 0.0189, 0.5125, 0.4522], ["In", 0.2422, 0.751, 0.4339], ["Al", 0.4824, 0.9819, 0.4519], ["In", 0.7181, 0.2057, 0.4435], ["Al", 0.5141, 0.4905, 0.4453], ["In", 0.7319, 0.712, 0.4416], ["As", 0.1251, 0.3791, 0.4048], ["As", 0.3774, 0.1176, 0.4025], ["As", 0.0913, 0.8805, 0.4047], ["As", 0.3906, 0.6179, 0.4034], ["As", 0.6129, 0.3606, 0.3997], ["As", 0.8915, 0.1123, 0.4079], ["As", 0.6068, 0.8652, 0.4058], ["As", 0.8927, 0.6139, 0.4004], ["Al", 0.999, 0.2483, 0.3612], ["In", 0.2371, 0.9938, 0.3592], ["Al", 0.9992, 0.7485, 0.3575], ["In", 0.2492, 0.4993, 0.3567], ["Al", 0.4918, 0.2403, 0.3572], ["In", 0.749, 0.9966, 0.3607], ["Al", 0.4991, 0.7486, 0.3576], ["In", 0.7488, 0.4941, 0.3577], ["As", 0.1142, 0.125, 0.3135], ["As", 0.3858, 0.375, 0.3135], ["As", 0.1142, 0.625, 0.3135], ["As", 0.3858, 0.875, 0.3135], ["As", 0.6142, 0.125, 0.3135], ["As", 0.8858, 0.375, 0.3135], ["As", 0.6142, 0.625, 0.3135], ["As", 0.8858, 0.875, 0.3135], ["Al", 0.0, 0.0, 0.2687], ["In", 0.25, 0.25, 0.2687], ["Al", 0.0, 0.5, 0.2687], ["In", 0.25, 0.75, 0.2687], ["Al", 0.5, 0.0, 0.2687], ["In", 0.75, 0.25, 0.2687], ["Al", 0.5, 0.5, 0.2687], ["In", 0.75, 0.75, 0.2687], ["As", 0.1142, 0.375, 0.2239], ["As", 0.3858, 0.125, 0.2239], ["As", 0.1142, 0.875, 0.2239], ["As", 0.3858, 0.625, 0.2239], ["As", 0.6142, 0.375, 0.2239], ["As", 0.8858, 0.125, 0.2239], ["As", 0.6142, 0.875, 0.2239], ["As", 0.8858, 0.625, 0.2239], ["Al", 0.0, 0.25, 0.1791], ["In", 0.25, 0.0, 0.1791], ["Al", 0.0, 0.75, 0.1791], ["In", 0.25, 0.5, 0.1791], ["Al", 0.5, 0.25, 0.1791], ["In", 0.75, 0.0, 0.1791], ["Al", 0.5, 0.75, 0.1791], ["In", 0.75, 0.5, 0.1791], ["As", 0.1142, 0.125, 0.1344], ["As", 0.3858, 0.375, 0.1344], ["As", 0.1142, 0.625, 0.1344], ["As", 0.3858, 0.875, 0.1344], ["As", 0.6142, 0.125, 0.1344], ["As", 0.8858, 0.375, 0.1344], ["As", 0.6142, 0.625, 0.1344], ["As", 0.8858, 0.875, 0.1344], ["Al", 0.999, 0.0051, 0.0891], ["In", 0.2399, 0.2581, 0.0928], ["Al", 0.9985, 0.5008, 0.09], ["In", 0.2516, 0.7493, 0.0876], ["Al", 0.5045, 0.9936, 0.0911], ["In", 0.7521, 0.2529, 0.0857], ["Al", 0.503, 0.5067, 0.0876], ["In", 0.7427, 0.7539, 0.0902], ["As", 0.1113, 0.3783, 0.0454], ["As", 0.391, 0.1335, 0.0579], ["As", 0.1245, 0.8899, 0.0449], ["As", 0.388, 0.6284, 0.0385], ["As", 0.6305, 0.4009, 0.0422], ["As", 0.8946, 0.1264, 0.0398], ["As", 0.6045, 0.867, 0.0412], ["As", 0.8876, 0.6353, 0.048], ["Al", 0.0444, 0.2327, 0.9967], ["In", 0.2655, 0.0291, 0.0061], ["Al", 0.9867, 0.7759, 0.0065], ["In", 0.2749, 0.4687, 0.002], ["Al", 0.4976, 0.2634, 0.0131], ["In", 0.7541, 0.989, 0.001], ["Al", 0.5092, 0.7352, 0.988], ["In", 0.7557, 0.5453, 0.9935], ["O", 0.8835, 0.7692, 0.9012], ["Si", 0.3031, 0.3256, 0.6745], ["O", 0.7624, 0.1251, 0.7388], ["O", 0.081, 0.8659, 0.924], ["Al", 0.5938, 0.6277, 0.9154], ["O", 0.9588, 0.329, 0.6299], ["Al", 0.8147, 0.3743, 0.6446], ["O", 0.7165, 0.4544, 0.6194], ["Si", 0.7121, 0.3006, 0.5399], ["O", 0.1994, 0.7718, 0.7325], ["O", 0.3712, 0.6008, 0.5809], ["Si", 0.0626, 0.5534, 0.5901], ["O", 0.5784, 0.6333, 0.607], ["Al", 0.9762, 0.0107, 0.6298], ["O", 0.5738, 0.9619, 0.8724], ["O", 0.9238, 0.0058, 0.5097], ["Al", 0.9534, 0.9249, 0.5506], ["Si", 0.0368, 0.0102, 0.804], ["O", 0.4557, 0.7586, 0.842], ["O", 0.6583, 0.7467, 0.8972], ["O", 0.9337, 0.9521, 0.6791], ["O", 0.2246, 0.717, 0.8464], ["Si", 0.2404, 0.6418, 0.7367], ["Si", 0.9501, 0.3025, 0.909], ["Al", 0.0486, 0.2322, 0.7746], ["O", 0.5129, 0.9467, 0.7885], ["Si", 0.6001, 0.8601, 0.5341], ["O", 0.0721, 0.9661, 0.5877], ["Al", 0.8198, 0.4906, 0.7314], ["Al", 0.9327, 0.882, 0.9284], ["Al", 0.4904, 0.4875, 0.8662], ["Al", 0.4663, 0.9071, 0.8394], ["O", 0.4395, 0.3987, 0.4789], ["Al", 0.827, 0.7275, 0.5304], ["Al", 0.2433, 0.9066, 0.7376], ["O", 0.817, 0.2954, 0.5737], ["O", 0.448, 0.6036, 0.8976], ["O", 0.166, 0.4723, 0.5998], ["O", 0.7626, 0.3504, 0.7422], ["Al", 0.8374, 0.3475, 0.7909], ["O", 0.9767, 0.7869, 0.5198], ["O", 0.1016, 0.6437, 0.5559], ["O", 0.013, 0.6149, 0.6313], ["Al", 0.405, 0.03, 0.7667], ["Si", 0.1839, 0.4079, 0.9072], ["O", 0.1871, 0.473, 0.9497], ["O", 0.967, 0.0067, 0.7591], ["O", 0.5726, 0.1638, 0.909], ["O", 0.7013, 0.5603, 0.7515], ["Al", 0.6011, 0.8675, 0.9158], ["O", 0.8915, 0.8679, 0.9807], ["O", 0.3637, 0.4234, 0.6438], ["O", 0.3693, 0.9821, 0.7167], ["O", 0.2619, 0.986, 0.632], ["O", 0.2939, 0.5991, 0.6944], ["O", 0.743, 0.8788, 0.6458], ["O", 0.1165, 0.1196, 0.7988], ["O", 0.9555, 0.4774, 0.5733], ["Al", 0.305, 0.2307, 0.5447], ["Si", 0.6099, 0.1021, 0.8687], ["Al", 0.4811, 0.3905, 0.5318], ["O", 0.7065, 0.8051, 0.5097], ["Al", 0.4117, 0.5186, 0.6868], ["O", 0.9175, 0.0281, 0.8301], ["Al", 0.3003, 0.2229, 0.9528], ["O", 0.1081, 0.3632, 0.784], ["O", 0.4731, 0.8004, 0.9386], ["O", 0.0595, 0.6446, 0.8967], ["O", 0.2579, 0.7232, 0.9267], ["O", 0.5383, 0.583, 0.696], ["O", 0.827, 0.35, 0.8978], ["O", 0.1541, 0.0085, 0.4896], ["Al", 0.0198, 0.0531, 0.7087], ["O", 0.1761, 0.1726, 0.9813], ["O", 0.8253, 0.6264, 0.4907], ["Si", 0.7205, 0.2334, 0.7145], ["Al", 0.6246, 0.4684, 0.7883], ["Si", 0.902, 0.6246, 0.6596], ["Al", 0.7649, 0.4601, 0.873], ["O", 0.8608, 0.0136, 0.5961], ["O", 0.0453, 0.1199, 0.6537], ["O", 0.0521, 0.3841, 0.8932], ["O", 0.2007, 0.7886, 0.503], ["O", 0.5388, 0.3504, 0.7762], ["O", 0.6972, 0.1804, 0.5151], ["Al", 0.4738, 0.2778, 0.7352], ["O", 0.2932, 0.9373, 0.7878], ["O", 0.509, 0.7598, 0.5452], ["O", 0.0279, 0.1997, 0.4744], ["O", 0.7333, 0.4114, 0.8206], ["O", 0.2135, 0.283, 0.5051], ["O", 0.9033, 0.7174, 0.6947], ["Al", 0.47, 0.2641, 0.8153], ["O", 0.0918, 0.6306, 0.4725], ["O", 0.226, 0.501, 0.872], ["Si", 0.0893, 0.7086, 0.5128], ["O", 0.4295, 0.1815, 0.5226], ["O", 0.6221, 0.5773, 0.4641], ["Si", 0.2132, 0.0126, 0.5874], ["O", 0.0347, 0.2709, 0.5521], ["Al", 0.2311, 0.8645, 0.8334], ["O", 0.5434, 0.5336, 0.5363], ["O", 0.6053, 0.6303, 0.9698], ["O", 0.964, 0.276, 0.9566], ["O", 0.2553, 0.2915, 0.9093], ["O", 0.744, 0.118, 0.8578], ["O", 0.0718, 0.6952, 0.9747], ["O", 0.3805, 0.3196, 0.9847], ["O", 0.0936, 0.8988, 0.8209], ["O", 0.3361, 0.1929, 0.6749], ["Al", 0.8209, 0.8438, 0.6888], ["Si", 0.8715, 0.0853, 0.8734], ["O", 0.5909, 0.1641, 0.9942], ["O", 0.7488, 0.6094, 0.5582], ["O", 0.1266, 0.5624, 0.7448], ["O", 0.5892, 0.3213, 0.559], ["O", 0.5298, 0.5496, 0.8169], ["O", 0.8666, 0.003, 0.9114], ["O", 0.631, 0.9716, 0.9518], ["Si", 0.4962, 0.6352, 0.5667], ["O", 0.3797, 0.379, 0.7134], ["Si", 0.1255, 0.7384, 0.9327], ["Al", 0.3754, 0.7439, 0.8948], ["Al", 0.0476, 0.2604, 0.6697], ["O", 0.3343, 0.6308, 0.7728], ["O", 0.7399, 0.3984, 0.5071], ["Si", 0.2501, 0.9219, 0.5037], ["O", 0.2275, 0.1454, 0.5773], ["O", 0.7863, 0.2567, 0.6726], ["Si", 0.0651, 0.4911, 0.7801], ["O", 0.3371, 0.9066, 0.8682], ["O", 0.6995, 0.8038, 0.7204], ["O", 0.0685, 0.5671, 0.8206], ["O", 0.9593, 0.1862, 0.8818], ["Al", 0.8282, 0.0592, 0.7807], ["O", 0.5385, 0.1427, 0.8301], ["O", 0.357, 0.3669, 0.5617], ["O", 0.869, 0.4954, 0.6807], ["O", 0.5406, 0.9641, 0.5094], ["O", 0.4061, 0.1812, 0.7698], ["O", 0.6291, 0.4961, 0.8911], ["O", 0.1642, 0.0098, 0.7104], ["Si", 0.7058, 0.5833, 0.6046], ["O", 0.8487, 0.8222, 0.5739], ["Al", 0.3106, 0.4732, 0.5953], ["O", 0.6487, 0.9232, 0.5751], ["Al", 0.7046, 0.5425, 0.5087], ["Al", 0.4548, 0.6699, 0.7995], ["O", 0.5539, 0.7373, 0.7672], ["O", 0.5863, 0.2348, 0.7064], ["O", 0.0229, 0.417, 0.4924], ["O", 0.7441, 0.9416, 0.7868], ["O", 0.8587, 0.5696, 0.862], ["Al", 0.5581, 0.1189, 0.5102], ["O", 0.3532, 0.9116, 0.4706], ["O", 0.79, 0.6551, 0.6337], ["O", 0.0224, 0.2082, 0.7209], ["Si", 0.9008, 0.6371, 0.9014], ["Si", 0.1482, 0.6068, 0.8577], ["Al", 0.2855, 0.0526, 0.6779], ["O", 0.4403, 0.358, 0.8526], ["O", 0.9244, 0.4688, 0.7694], ["Si", 0.7657, 0.9101, 0.6001], ["Al", 0.5363, 0.0932, 0.9532], ["O", 0.9047, 0.2209, 0.793], ["O", 0.1694, 0.3397, 0.6739], ["O", 0.5698, 0.1078, 0.4568], ["Si", 0.0727, 0.2947, 0.5042], ["O", 0.2789, 0.9417, 0.5516], ["Si", 0.9471, 0.3408, 0.5789], ["Al", 0.6349, 0.8685, 0.767], ["O", 0.8493, 0.57, 0.9401], ["O", 0.382, 0.0935, 0.9557], ["Al", 0.6208, 0.6707, 0.7254]]}, "definitions": "The barrier for holes is the channel's valence edge less the insulator's, and that for electrons is the insulator's conduction edge less the channel's. By our own rule, the glass's valence edge passes over one filled level for every 20 anions, which in oxides usually puts it 0.2 to 0.7 eV under the highest, and with nitrogen can put it further. Its conduction edge passes over up to as many empty levels that are spread over fewer than ten atoms.", "run_times": ["r²SCAN and HSE06 on the channel's crystal in our DFT code (8 atoms): 322 s on 16 vCPUs (Intel Xeon).", "melt, quench and vibrations of the glass with PET-MAD, 6 runs (116 atoms): 2,317 to 2,415 s each on 4 vCPUs (AMD EPYC).", "r²SCAN relaxation of the glass in our DFT code, 6 runs (116 atoms): 118 to 211 s each on 16 vCPUs (AMD EPYC, Intel Xeon).", "levels of the glass in our DFT code, once with HSE06 and twice with dielectric-dependent PBE0, 6 runs (116 atoms): 167 to 314 s each on 16 vCPUs (AMD EPYC, Intel Xeon).", "melt and quench of the insulator on the channel with PET-MAD, 10 runs (262 atoms): 750 to 1,568 s each on 16 vCPUs (AMD EPYC, Intel Xeon).", "r²SCAN relaxation of the stack in our DFT code, 10 runs (262 atoms): 195 to 377 s each on 16 vCPUs (AMD EPYC, Intel Xeon)."]}